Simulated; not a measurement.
{"material": "ZrO2 with Al on 6.25% of the cation sites and compensating vacancies on 1.56% of the O sites, stress-free", "series": ["Fluorite oxides with 2 Al on cation sites and 1 anion vacancy, in a cell of 32 formula units, stress-free: the host changes", "ZrO2 with 2 X on cation sites and 1 anion vacancy, in a cell of 32 formula units, stress-free: the element X changes", "ZrO2 with 2n Al on cation sites and n anion vacancies, in a cell of 32 formula units, stress-free: the number n changes", "ZrO2 with 2 Al on cation sites and 1 anion vacancy, in a cell of 32 formula units, stress-free: the dopants' arrangement changes"], "method": "Plane-wave PAW DFT in our DFT code, with static nuclei, in a neutral periodic cell of 32 formula units, Zr30Al2O63. Structures were searched with the learned potential PET-MAD, which also proposed the steps, and relaxed on r²SCAN+rVV10's forces at the k-point (¼, ¼, ¼). Values in r²SCAN, PBEsol and LDA are each relaxed again in that functional, on its own lattice, and HSE06's are single points on the r²SCAN+rVV10 structures. Energies, gaps and charges are taken on four k-points that include Γ, after a search for lower electronic states, which also tries spin in the main method, and in the others if the gap is narrow. A gap is between the last filled and the first empty level there, a defect's included. The smooth cutoff is centred at 570 eV, or 510 eV in HSE06. The cell's edges are free and its angles held. The polar phase's long axis is a, its polar and spacer layers alternate along b, and its polar axis is c. Space groups are those of the pure oxides. The starting state was tested for a plateau by relaxing its atoms further, towards 0.001 eV/Å, and then its cell if they moved, and any fall of over 0.5 meV per formula unit was kept. The reversed states and any minimum on a route weren't tested so. The cations are in one fixed quasi-random arrangement. Coordinations are Hoppe's effective ones, with their weighted bond lengths. The dopants' and vacancies' sites aren't searched again in the reversed state, so it can differ in energy. Uniform reversal is a climbing elastic band on which the rows of anions along c are held in step, as is the ions' net shift along a and b. The atoms are otherwise free. A barrier is its top over the starting state. That top wasn't tested for a second unstable direction, so a lower way may lie beside it. The polarisation is half the charge that a reversal moves along c, by Berry phases. Those phases, and the images' and the reversed state's energies, are at (¼, ¼, ¼). The steepest slope is the field along c at which the band's own path would run downhill throughout. Nothing is relaxed in a field, so it only estimates the intrinsic coercive field. Real films switch by nuclei and moving walls, at lower fields. The free path holds no atoms, and its barrier depends on the cell's size. It was searched with PET-MAD, on which its way between the saddles rests. The other methods have only the saddle that is highest in the main one.", "known_errors": ["The checks against measurements give mean differences, for r²SCAN+rVV10 unless another method is named. Our marks were set beforehand. A value's is in brackets, and changes between compositions or stresses have to be within 50% of their size, with 80% going the right way.", "The polarisation by the tetragonal route, against spontaneous ones inferred from Y-doped HfO2 films: 12% off on 3 values (mark 20%). This met our marks.", "That polarisation, against √3 times the remanent one of (111) HfO2 films with Ce, Y or Zr: 2.1 times as large on 5 values (mark 20%); the changes are 46% off; 2 of 2 go the right way. This missed our marks. A remanent value counts only the part of a film that is polar and switches.", "The steepest slope of a uniform reversal's energy against its polarisation, on the route where it's least, against the coercive fields along c of (111) HfO2 films with Ce, Y or Zr: 7.7 times as large on 5 values (mark 50%). This missed our marks. Films switch by nuclei and moving walls.", "Barriers have no measured values. Other dopants weren't checked, nor the effects of vacancies or strain.", "VASP's r²SCAN+rVV10 differs by 4% on 22 barriers (of 74 meV per formula unit on average).", "In undoped crystals, on 24 barriers (of 106 meV per formula unit on average), the differences from the RPA are 5% for r²SCAN+rVV10, 7% for r²SCAN, 5% for PBEsol, 9% for LDA and 12% for HSE06.", "The free path is searched twice, the second time harder, and the lower sound one is kept. ", "Our DFT code warns that the Berry phases' mesh is coarse, but 2×2×4 k-points changed 15 polarisations by 0.3% at most.", "Another quasi-random arrangement of the dopants changed 48 uniform barriers by 11% on average, and 37 meV per formula unit at most."], "doubts": ["Some of these results are doubtful; see the notes after them."], "starting_state": {"r²SCAN+rVV10": {"a_b_c_A": [5.257, 5.044, 5.069], "volume_per_cation_site_A3": 33.6, "by_element": {"Al": {"coordination": 4.9, "bond_A": 1.892, "bader_charge_e": 2.59}, "Zr": {"coordination": 6.5, "bond_A": 2.137, "bader_charge_e": 2.69}, "O": {"coordination": 3.2, "bond_A": 2.118, "bader_charge_e": -1.36}}, "mean_anion_shifts_from_fluorite_A": {"tetragonal_along_a": 0.354, "polar_along_c": 0.223, "antipolar_along_c": 0.231}}, "gap_eV": {"r²SCAN+rVV10": 4.04, "HSE06": 5.16}}, "uniform_reversal": {"by the tetragonal structure": {"motion": "The threefold oxygens go back through their fluorite sites, and the same layers end polar.", "no_band_to_a_reversed_state": "In r²SCAN+rVV10 the reversed state relaxed to a structure nearer to the tetragonal phase. It ended 0.17 Å rms from the pure tetragonal phase, with 0 atoms over 0.7 Å from its sites, and 7% of the way to the antipolar phase.", "barrier_to_the_tetragonal_phase_meV_per_formula_unit": {"r²SCAN+rVV10": 10.9, "HSE06": 11.4}, "r²SCAN+rVV10": {"tetragonal_minimum": "yes", "anions'_mean_travel_against_the_cations_A": 0.202, "effective_charge_of_an_anion_over_that_travel_e": -1.97, "images": {"charge_switched_uC_per_cm2": [0.0, 5.6, 11.3, 17.7, 23.0, 29.5, 37.4], "energy_meV_per_formula_unit": [0.0, 2.8, 8.0, 11.0, 9.1, 2.6, -1.8], "largest_force_left_eV_per_A": 0.03}}, "top": {"r²SCAN+rVV10": {"a_b_c_A": [5.231, 5.064, 5.072], "volume_per_cation_site_A3": 33.59, "by_element": {"Al": {"coordination": 4.1, "bond_A": 1.844, "bader_charge_e": 2.59}, "Zr": {"coordination": 6.3, "bond_A": 2.132, "bader_charge_e": 2.69}, "O": {"coordination": 3.1, "bond_A": 2.109, "bader_charge_e": -1.36}}, "mean_anion_shifts_from_fluorite_A": {"tetragonal_along_a": 0.32, "polar_along_c": 0.122, "antipolar_along_c": 0.112}}, "gap_eV": {"r²SCAN+rVV10": 4.16, "HSE06": 5.29}}}, "with the layers changing roles": {"motion": "The spacer layers turn polar as the polar ones turn into spacers. Halfway is the Pbcn structure, or the tetragonal one where the antipolar shift vanishes.", "barrier_meV_per_formula_unit": {"r²SCAN+rVV10": 26.4, "r²SCAN": 24.7, "PBEsol": 27.7, "HSE06": 25.0}, "polarisation_uC_per_cm2": {"r²SCAN+rVV10": 38.9, "r²SCAN": 36.8, "PBEsol": 41.0}, "steepest_slope_as_a_field_there_and_back_MV_per_cm": {"r²SCAN+rVV10": [4.8, 2.6], "r²SCAN": [4.6, 2.0], "PBEsol": [4.9, 2.5]}, "reversed_state's_energy_meV_per_formula_unit": {"r²SCAN+rVV10": 23.5, "r²SCAN": 21.4, "PBEsol": 23.4}, "antipolar_shift_near_halfway_A": {"r²SCAN+rVV10": 0.04, "r²SCAN": 0.04, "PBEsol": 0.04}, "r²SCAN+rVV10": {"anions'_mean_travel_against_the_cations_A": 0.419, "effective_charge_of_an_anion_over_that_travel_e": -1.98, "images": {"charge_switched_uC_per_cm2": [0.0, 6.8, 12.3, 16.8, 22.3, 26.8, 31.2, 36.3, 41.8, 49.3, 59.1, 67.1, 77.7], "energy_meV_per_formula_unit": [0.0, 3.2, 8.3, 11.9, 13.4, 12.3, 10.0, 8.0, 8.9, 14.8, 23.7, 26.4, 23.5], "largest_force_left_eV_per_A": 0.04}}, "top": {"r²SCAN+rVV10": {"a_b_c_A": [5.252, 5.061, 5.072], "volume_per_cation_site_A3": 33.71, "by_element": {"Al": {"coordination": 4.8, "bond_A": 1.885, "bader_charge_e": 2.59}, "Zr": {"coordination": 6.2, "bond_A": 2.129, "bader_charge_e": 2.69}, "O": {"coordination": 3.1, "bond_A": 2.108, "bader_charge_e": -1.36}}, "mean_anion_shifts_from_fluorite_A": {"tetragonal_along_a": 0.335, "polar_along_c": -0.134, "antipolar_along_c": 0.144}}, "gap_eV": {"r²SCAN+rVV10": 4.03, "HSE06": 5.13}}}, "across the cation planes": {"motion": "The threefold oxygens go on through a plane of cations, by the Pbcm structure. That moves charge the opposite way to the other two routes.", "barrier_meV_per_formula_unit": {"r²SCAN+rVV10": 126.6, "r²SCAN": 139.7, "PBEsol": 126.5, "LDA": 122.1, "HSE06": 158.0}, "polarisation_uC_per_cm2": {"r²SCAN+rVV10": 73.8, "r²SCAN": 75.2, "PBEsol": 72.2, "LDA": 72.3}, "steepest_slope_as_a_field_there_and_back_MV_per_cm": {"r²SCAN+rVV10": [15.8, 12.4], "r²SCAN": [16.5, 13.3], "PBEsol": [16.0, 13.1], "LDA": [16.6, 14.1]}, "reversed_state's_energy_meV_per_formula_unit": {"r²SCAN+rVV10": 15.7, "r²SCAN": 15.0, "PBEsol": 13.5, "LDA": 14.6}, "r²SCAN+rVV10": {"anions'_mean_travel_against_the_cations_A": 0.782, "effective_charge_of_an_anion_over_that_travel_e": -2.01, "images": {"charge_switched_uC_per_cm2": [0.0, 8.3, 18.5, 33.1, 52.5, 78.7, 95.3, 112.5, 127.2, 139.4, 147.6], "energy_meV_per_formula_unit": [0.0, 6.4, 30.3, 75.1, 108.0, 126.5, 116.2, 87.8, 50.9, 23.2, 15.7], "largest_force_left_eV_per_A": 0.04}}, "top": {"r²SCAN+rVV10": {"a_b_c_A": [5.261, 4.969, 5.009], "volume_per_cation_site_A3": 32.74, "by_element": {"Al": {"coordination": 5.2, "bond_A": 1.92, "bader_charge_e": 2.59}, "Zr": {"coordination": 6.2, "bond_A": 2.129, "bader_charge_e": 2.67}, "O": {"coordination": 3.1, "bond_A": 2.1, "bader_charge_e": -1.35}}, "mean_anion_shifts_from_fluorite_A": {"tetragonal_along_a": 0.364, "polar_along_c": 0.633, "antipolar_along_c": 0.632}}, "gap_eV": {"r²SCAN+rVV10": 3.77, "HSE06": 4.91}}}}, "easiest_uniform_route": {"r²SCAN+rVV10": "with the layers changing roles", "r²SCAN": "with the layers changing roles", "PBEsol": "with the layers changing roles", "HSE06": "with the layers changing roles"}, "lowest_free_path_found": {"search": "PET-MAD relaxed 8 paths, towards 2 reversed states. The one that was kept, by its r²SCAN+rVV10 top, began as the route with the layers changing roles, taken as a moving front. It has 2 high summits in PET-MAD, of which r²SCAN+rVV10 refined 1.", "barrier_meV_per_formula_unit": {"r²SCAN+rVV10": 23.9, "r²SCAN": 22.1, "PBEsol": 24.4, "LDA": 26.4, "HSE06": 22.1}, "r²SCAN+rVV10": {"barrier_eV_per_cell": 0.76, "barrier_over_the_lowest_uniform_one": 0.91, "rows_of_oxygen_at_the_top": {"under a fifth of the way": 0, "on their way": 3, "over four fifths of the way": 13}}, "top": {"r²SCAN+rVV10": {"a_b_c_A": [5.26, 5.056, 5.075], "volume_per_cation_site_A3": 33.74, "by_element": {"Al": {"coordination": 4.8, "bond_A": 1.882, "bader_charge_e": 2.59}, "Zr": {"coordination": 6.3, "bond_A": 2.131, "bader_charge_e": 2.69}, "O": {"coordination": 3.1, "bond_A": 2.109, "bader_charge_e": -1.36}}, "mean_anion_shifts_from_fluorite_A": {"tetragonal_along_a": 0.346, "polar_along_c": -0.158, "antipolar_along_c": 0.174}}, "gap_eV": {"r²SCAN+rVV10": 3.98, "HSE06": 5.08}}}, "changes": {"from": "ZrO2, stress-free", "the barrier to uniform reversal with the layers changing roles, in meV per formula unit": "Not compared, as the two cases' bands pass by different structures halfway.", "the barrier to uniform reversal across the cation planes, in meV per formula unit": {"r²SCAN+rVV10": -2.5, "r²SCAN": -2.7, "PBEsol": -8.3, "LDA": -8.6, "HSE06": -5.8, "methods_agree_on_the_sign": "yes"}, "the barrier on the lowest free path found, in meV per formula unit": {"r²SCAN+rVV10": -18.3, "r²SCAN": -18.7, "PBEsol": -17.2, "LDA": -11.9, "HSE06": -18.8, "methods_agree_on_the_sign": "yes", "note": "The two paths lead to different reversed states, by different routes, which the methods can rank differently. The two paths differ in kind, as only one has its rows in step at its top."}, "the polarisation that reverses across the cation planes, in μC/cm²": {"r²SCAN+rVV10": 7.3, "r²SCAN": 7.4, "PBEsol": 6.0, "LDA": 6.2, "methods_agree_on_the_sign": "yes"}}, "r²SCAN+rVV10_structure_at_the_top_with_the_layers_changing_roles": {"cell_A": [[10.505, 0.0, 0.0], [0.0, 10.123, 0.0], [0.0, 0.0, 10.145]], "fractional_positions": {"Al": "0.9960 0.9965 0.0106; 0.2206 0.5064 0.2713", "Zr": "0.0121 0.9912 0.5305; 0.9982 0.2394 0.2582; 0.9947 0.2427 0.7773; 0.0073 0.4970 0.0230; 0.0146 0.4914 0.5179; 0.9951 0.7580 0.2636; 0.9771 0.7514 0.7684; 0.2414 0.0063 0.2730; 0.2579 0.0177 0.7583; 0.2612 0.2748 0.0438; 0.2603 0.2632 0.5216; 0.2379 0.4964 0.7757; 0.2584 0.7515 0.0286; 0.2621 0.7379 0.5067; 0.5028 0.9958 0.0291; 0.5038 0.9917 0.5238; 0.4978 0.2545 0.2802; 0.4846 0.2605 0.7862; 0.5125 0.4974 0.0318; 0.5157 0.4925 0.5262; 0.4926 0.7457 0.2740; 0.4818 0.7557 0.7754; 0.7408 0.9913 0.2765; 0.7330 0.9935 0.7732; 0.7595 0.2473 0.0238; 0.7647 0.2496 0.5241; 0.7508 0.4916 0.2736; 0.7387 0.4873 0.7749; 0.7572 0.7572 0.0258; 0.7598 0.7500 0.5203", "O": "0.1618 0.1398 0.1490; 0.0856 0.1111 0.3828; 0.1593 0.1186 0.6241; 0.0814 0.0785 0.8760; 0.1057 0.3843 0.1555; 0.1659 0.3823 0.3973; 0.1055 0.3646 0.6507; 0.1403 0.3675 0.9025; 0.1677 0.6183 0.1360; 0.0875 0.6134 0.3704; 0.1682 0.6054 0.6206; 0.0870 0.6310 0.8833; 0.0981 0.8785 0.0994; 0.1464 0.8648 0.3861; 0.1067 0.8726 0.6714; 0.4128 0.1497 0.1261; 0.3409 0.1261 0.3885; 0.4077 0.1283 0.6435; 0.3260 0.1592 0.8813; 0.3519 0.4050 0.1710; 0.4151 0.3576 0.4224; 0.3558 0.3833 0.6589; 0.3894 0.3956 0.9095; 0.4206 0.6585 0.1049; 0.3339 0.6196 0.3612; 0.4199 0.6412 0.6166; 0.3245 0.6522 0.8647; 0.3510 0.8918 0.1470; 0.3975 0.8693 0.3958; 0.3518 0.8798 0.6383; 0.3753 0.8937 0.8948; 0.6643 0.1025 0.1198; 0.5845 0.1015 0.3708; 0.6660 0.0992 0.6146; 0.5761 0.1033 0.8711; 0.6087 0.3624 0.1508; 0.6569 0.3636 0.3984; 0.6066 0.3570 0.6518; 0.6398 0.3613 0.9027; 0.6684 0.6047 0.1195; 0.5883 0.6004 0.3677; 0.6754 0.5971 0.6145; 0.5748 0.5999 0.8622; 0.6019 0.8635 0.1476; 0.6446 0.8600 0.3973; 0.6017 0.8597 0.6475; 0.6348 0.8620 0.8986; 0.9207 0.1273 0.1042; 0.8353 0.1432 0.3619; 0.9167 0.1371 0.6207; 0.8257 0.1483 0.8590; 0.8587 0.3746 0.1441; 0.9073 0.3801 0.3913; 0.8582 0.3810 0.6462; 0.8953 0.3847 0.8951; 0.9138 0.6382 0.1200; 0.8388 0.6441 0.3653; 0.9201 0.6420 0.6150; 0.8269 0.6435 0.8672; 0.8502 0.8749 0.1550; 0.8992 0.8844 0.3989; 0.8516 0.8810 0.6485; 0.8968 0.8893 0.9047"}}, "notes_on_the_results": {"doubts": ["In LDA, the reversed state of the route with the layers changing roles relaxed to a structure nearer to the tetragonal phase. It ended 0.15 Å rms from the pure tetragonal phase, with 0 atoms over 0.7 Å from its sites, and 10% of the way to the polar phase."]}, "run_times": ["tighter r²SCAN+rVV10 relaxations of the phases in our DFT code, 12 runs (95 atoms): 35 to 211 s each on 8 vCPUs (AMD EPYC).", "one route's r²SCAN+rVV10 relaxations and elastic bands in our DFT code, with starts and steps from PET-MAD, 3 runs (95 atoms): 420 to 817 s each on 16 vCPUs (AMD EPYC).", "a search for paths with PET-MAD, and its r²SCAN+rVV10 saddles in our DFT code (95 atoms): 686 s on 8 vCPUs (AMD EPYC).", "a search for paths with PET-MAD, and its r²SCAN+rVV10 saddles in our DFT code (95 atoms): 701 s on 16 vCPUs (AMD EPYC).", "r²SCAN+rVV10 single points in our DFT code, with a search for lower electronic states and Bader charges (95 atoms): 867 s on 8 vCPUs (AMD EPYC).", "the phases, bands and saddle relaxed again in r²SCAN, in our DFT code, with steps from PET-MAD (95 atoms): 826 s on 8 vCPUs (AMD EPYC).", "tighter r²SCAN relaxations of the phases in our DFT code (95 atoms): 144 s on 8 vCPUs (AMD EPYC).", "r²SCAN single points in our DFT code, with a search for lower electronic states (95 atoms): 185 s on 16 vCPUs (AMD EPYC).", "the phases, bands and saddle relaxed again in PBEsol, in our DFT code, with steps from PET-MAD (95 atoms): 854 s on 4 vCPUs (AMD EPYC).", "tighter PBEsol relaxations of the phases in our DFT code (95 atoms): 196 s on 8 vCPUs (AMD EPYC).", "PBEsol single points in our DFT code, with a search for lower electronic states (95 atoms): 50 s on 16 vCPUs (AMD EPYC).", "the phases, bands and saddle relaxed again in LDA, in our DFT code, with steps from PET-MAD (95 atoms): 928 s on 4 vCPUs (AMD EPYC).", "tighter LDA relaxations of the phases in our DFT code (95 atoms): 209 s on 8 vCPUs (AMD EPYC).", "LDA single points in our DFT code, with a search for lower electronic states (95 atoms): 36 s on 16 vCPUs (AMD EPYC).", "HSE06 single points in our DFT code, with a search for lower electronic states (95 atoms): 59 s on one H200.", "r²SCAN+rVV10 single points in our DFT code, with a search for lower electronic states and Berry phases (95 atoms): 513 s on 16 vCPUs (AMD EPYC).", "r²SCAN single points in our DFT code, with a search for lower electronic states and Berry phases (95 atoms): 400 s on 16 vCPUs (AMD EPYC).", "PBEsol single points in our DFT code, with a search for lower electronic states and Berry phases (95 atoms): 94 s on 16 vCPUs (AMD EPYC).", "LDA single points in our DFT code, with a search for lower electronic states and Berry phases (95 atoms): 46 s on 16 vCPUs (AMD EPYC).", "r²SCAN+rVV10 single points in our DFT code, with a search for lower electronic states, 2 runs (95 atoms): 119 to 122 s each on 8 vCPUs (AMD EPYC).", "HSE06 single points in our DFT code, with a search for lower electronic states (95 atoms): 11 s on one H100."]}